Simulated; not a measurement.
{"material": "amorphous As₃₀Se₄₅Te₂₅", "family": "infrared chalcogenide glasses", "design": {"base": "Se", "second": "As", "second_percent": 30, "third": "Te", "third_percent": 25, "fourth": null, "fourth_percent": 0}, "nominal_atomic_percent": {"As": 30.0, "Se": 45.0, "Te": 25.0}, "method": "A learned potential (a NEP) cooled 6 melts of about 100 atoms (starting temperature 1200 K) at 0.7 K/ps, under 0.3 GPa, and another, PET-MAD, annealed them. r²SCAN+rVV10 then relaxed each glass's atoms and volume at 0 K. The melts were cooled under a load, which was chosen to bring six trial glasses near their measured densities. So fast a quench leaves more disorder than a real glass has, and the composition may really crystallise or unmix. VASP then calculated the cells in r²SCAN+rVV10 at one k-point, without spin. A cell counts as relaxed if no force is over 0.15 eV/Å. A learned potential proposes how the ions follow a strain or a field, and directions in which it slides are pinned. That can leave one cell's modulus a fifth too high. The moduli are Voigt's averages, an upper bound. Neighbours are counted within 0.4 Å of the sum of their covalent radii but not across four-membered rings, and their means are over the atoms. The mean bond length averages each kind of bond's median. The formation energy is from the elements' crystals and molecules, whose runs had their own cutoff and k-meshes, with no correction. The electrons' responses are plain r²SCAN's. The spectrum is of independent electrons on a finer mesh, with the empty bands raised by HSE06's shift. Tauc's line is fitted where α is 100,000 to 400,000 per cm. The index is at 1550 nm, from that spectrum alone. The index leaves out the defects' absorption, below the Tauc gap or under 0.25 eV in r²SCAN. A nearly gapless cell's index can be a fifth from the others'.", "check_against_measurements": {"summary": "Against measurements on chalcogenide films and glasses, this method's mean error, and its root-mean-square error in a change, were: density 3% low and 4% (32 cases, and 1 with no value); Young's modulus 14% low and 20% (32 cases); index 7% high and 11% (18 cases); dielectric constant κ 4% high and 24% (8 cases, and 2 with no value); Tauc gap 22% low and 29% (27 cases). Over amorphous materials of all sorts, they were 1% high and 2% for 50 bond lengths, and 1% high and 13% for 53 coordination numbers. Between like materials the Tauc gap did no better than predicting no change. There were too few cases to judge dielectric constant κ. No formation energy or thermal conductivity was compared.", "properties": {"density": {"bar": "met", "least_change_taken_as_resolved": "10%"}, "Young's modulus": {"bar": "missed, with an error in a change of 20%, against a bar of 13% and 44% for predicting no change", "least_change_taken_as_resolved": "22%"}, "refractive index": {"bar": "missed, with an error in a change of 11%, against a bar of 3.5% and 22% for predicting no change", "least_change_taken_as_resolved": "13%"}, "mean bond length": {"bar": "missed, with an error in a change of 2.7% among films, against a bar of 2% and 22% for predicting no change", "least_change_taken_as_resolved": "4%"}, "mean coordination number": {"bar": "missed, with an error in a change of 13% (15% among films), against a bar of 10% and 69% for predicting no change", "least_change_taken_as_resolved": "17%"}}, "failed": {"Tauc gap, between like materials": "an error in a change of 29%, against a bar of 9% and 24% for predicting no change"}}, "remarks": ["Tauc's line is fitted to the cells' mean r²SCAN spectrum of independent electrons, raised by that much, where α is 100,000 to 400,000 cm⁻¹."], "density_g_per_cm3": {"mean": 4.8, "standard_error": 0.033, "cells": 6}, "youngs_modulus_gpa": {"mean": 16.075, "standard_error": 0.937, "cells": 6}, "refractive_index": {"mean": 3.336, "standard_error": 0.028, "cells": 4}, "tauc_gap_ev": {"mean": 1.128, "standard_error": 0.011, "cells": 4}, "mean_coordination": {"mean": 2.363, "standard_error": 0.011, "cells": 6}, "mean_bond_length_angstrom": {"mean": 2.517, "standard_error": 0.004, "cells": 6}, "formation_energy_ev_per_atom": {"mean": 0.018, "standard_error": 0.002, "cells": 6}, "reuss_lower_bound_on_youngs_modulus_gpa": 14.387, "neighbours": {"As": {"As": {"number": 0.178, "median_distance_angstrom": 2.509}, "Se": {"number": 2.389, "median_distance_angstrom": 2.426}, "Te": {"number": 0.439, "median_distance_angstrom": 2.654}}, "Se": {"As": {"number": 1.593, "median_distance_angstrom": 2.426}, "Se": {"number": 0.03, "median_distance_angstrom": 2.356}, "Te": {"number": 0.389, "median_distance_angstrom": 2.581}}, "Te": {"As": {"number": 0.527, "median_distance_angstrom": 2.654}, "Se": {"number": 0.7, "median_distance_angstrom": 2.581}, "Te": {"number": 1.0, "median_distance_angstrom": 2.818}}}, "spectrum": {"note": "Near and below the gap it includes the defect states that so fast a quench leaves.", "photon_energy_ev": [0.1, 0.6, 1.1, 1.6, 2.1, 2.6, 3.1, 3.6, 4.1], "epsilon_2": [0.0, 6.85, 1.974, 2.881, 7.572, 11.168, 12.146, 11.717, 10.659]}, "notes_on_the_results": {"remarks": ["Cell 1 gave no response to a field. Its gap in r²SCAN is under 0.25 eV, which is too narrow for a finite field.", "Cell 2 gave no response to a field. Its gap in r²SCAN is under 0.25 eV, which is too narrow for a finite field.", "Cell 4 gave no response to a field. Its gap in r²SCAN is under 0.25 eV, which is too narrow for a finite field.", "HSE06's highest filled and lowest empty levels at Γ, which may be a defect's, lie 0.46, 0.35, 1.25, 0.41 eV apart in the cells. It puts the six levels on each side of the gap 0.39 eV further apart, on average, than r²SCAN does.", "The cells' own indices are 3.301, 3.418, 3.313, 3.311, and those cells' mean density is 4.821 g/cm³."]}, "run_times": ["melt and quench on a learned NEP in LAMMPS, and an anneal on PET-MAD-S 1.6, 6 runs (100 atoms): 1,150 to 1,280 s each on 4 vCPUs (AMD EPYC).", "r²SCAN+rVV10 relaxation in VASP, 6 runs (100 atoms): 645 to 2,095 s each on 16 vCPUs (AMD EPYC, Intel Xeon).", "r²SCAN response to a field in VASP, with no result, 3 runs: 89 to 127 s each on 16 vCPUs (AMD EPYC, Intel Xeon).", "r²SCAN+rVV10 elastic constants in VASP, 6 runs (100 atoms): 1,055 to 1,760 s each on 16 vCPUs (AMD EPYC).", "HSE06 levels in VASP, 4 runs (100 atoms): 193 to 261 s each on 16 vCPUs (AMD EPYC, Intel Xeon).", "r²SCAN optical spectrum in VASP, 4 runs (100 atoms): 380 to 667 s each on 16 vCPUs (AMD EPYC, Intel Xeon).", "r²SCAN response to a field in VASP (100 atoms): 1,160 s on 16 vCPUs (Intel Xeon).", "r²SCAN+rVV10 force constants in VASP (100 atoms): 430 s on 16 vCPUs (Intel Xeon)."]}